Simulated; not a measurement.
{"material": "amorphous Si₀.₇Mg₀.₃O₁.₇ on 4H-SiC", "family": "amorphous insulators on GaN and silicon carbide", "design": {"channel": "4H-SiC", "host": "Si", "guest": "Mg", "share": 0.3, "nitrogen": 0}, "what": "one cell of amorphous Si₀.₇Mg₀.₃O₁.₇", "formula": "Mg13O75Si31", "method": "Quenched from the melt with the learned potential PET-MAD, which also gave the vibrations, and relaxed with its cell in r²SCAN (our DFT code). The gap with vibrations is from one snapshot, so its difference from the gap at rest is noisy. A gap is at Γ. It passes over one filled level for every 20 anions, and up to as many empty ones that are spread over fewer than ten atoms. The optical permittivity is from r²SCAN in VASP.", "check_against_measurements": {"summary": "Barriers for holes were compared with 18 photoemission values from three groups, mostly of simple oxides on GaN. A change of insulator within one group's values was 0.63 eV off, against 1.03 eV for predicting no change, but among the metal oxides alone it was hardly better than predicting no change. Barriers for electrons failed the same check (1.6 eV off, no better than no change), and oxynitrides, the interface's own dipole and the other properties are unchecked.", "properties": {"barrier for holes": {"bar": "missed, with an error in a change of 0.63 eV, where 0.5 was allowed and predicting no change gives 1.03", "least_change_taken_as_resolved": "0.65 eV"}}, "failed": {"barrier for electrons": "an error in a change of 1.63 eV, against a bar of 0.50 and 1.60 for predicting no change"}}, "known_limit": "Against 12 measured cases on GaN and SiC, ten of this method's conduction edges were within about 0.8 eV, as often high as low. MgO's was about 3 eV too low, and that of an oxide of Al and Ti 1.5 eV too high. So a change in the barrier for electrons between insulators was no better than predicting none.", "caveats": ["By our own rule, a cell is partly crystallised if its cations' strongest Bragg peak is over half a perfect crystal's. Glassy ones have 0.15 to 0.4 of it, and some lie between.", "The hybrid's gaps of these glasses can miss those of real films by about 2 eV either way. Silica's is 9.9 eV against a measured 8.9 (Afanas'ev and Stesmans, 2000), and MgO's barriers on GaN are 2.3 eV for holes and 0.1 for electrons, against a measured 1.2 and 2.8 (Supardan and colleagues, 2019)."], "quench_ps": 14.1, "partly_crystallised": false, "density_g_cm3": 2.345, "optical_permittivity_zz": 2.239, "gap_ev": {"r2scan": 4.674, "hse06": 5.714, "dielectric_dependent_pbe0": 8.428, "dielectric_dependent_pbe0_with_vibrations": 8.113}, "cations": {"Mg": {"anions_around": 4.462, "median_bond_angstrom": 2.025}, "Si": {"anions_around": 4.0, "median_bond_angstrom": 1.623}}, "largest_force_left_ev_angstrom": 0.036, "structure_from_learned_potential": {"lattice_angstrom": [[12.012, 0.0, 0.0], [0.0, 12.012, 0.0], [0.0, 0.0, 12.012]], "sites_fractional": [["O", 0.2001, 0.0135, 0.607], ["Mg", 0.349, 0.2321, 0.1746], ["O", 0.0474, 0.4184, 0.0676], ["O", 0.186, 0.5875, 0.1049], ["Si", 0.9721, 0.7633, 0.0625], ["O", 0.7852, 0.7042, 0.2516], ["Mg", 0.7264, 0.5182, 0.9827], ["O", 0.7787, 0.1168, 0.4021], ["O", 0.3266, 0.8367, 0.1086], ["Mg", 0.7704, 0.0959, 0.6896], ["O", 0.319, 0.4562, 0.6181], ["O", 0.1802, 0.2253, 0.5667], ["O", 0.745, 0.3812, 0.7583], ["O", 0.6252, 0.0737, 0.1804], ["O", 0.6843, 0.6356, 0.0766], ["O", 0.0281, 0.3622, 0.6297], ["O", 0.0958, 0.9835, 0.3777], ["O", 0.0456, 0.7956, 0.1722], ["Si", 0.8246, 0.3417, 0.2628], ["Si", 0.0738, 0.2926, 0.5236], ["O", 0.1486, 0.5147, 0.7372], ["O", 0.8243, 0.1029, 0.0347], ["O", 0.641, 0.689, 0.5032], ["O", 0.7462, 0.586, 0.8428], ["O", 0.2543, 0.3373, 0.7924], ["Mg", 0.6874, 0.181, 0.0803], ["Si", 0.5214, 0.3213, 0.9573], ["O", 0.8403, 0.3958, 0.9844], ["Mg", 0.6179, 0.1874, 0.308], ["Mg", 0.1059, 0.3248, 0.2584], ["O", 0.8275, 0.5942, 0.429], ["Si", 0.2672, 0.1275, 0.592], ["O", 0.7922, 0.2211, 0.5877], ["Mg", 0.2014, 0.7495, 0.1621], ["Si", 0.7671, 0.5826, 0.3074], ["O", 0.0305, 0.8193, 0.9545], ["O", 0.0534, 0.5239, 0.2576], ["Si", 0.291, 0.4984, 0.1346], ["O", 0.2546, 0.3819, 0.187], ["Si", 0.846, 0.2179, 0.4678], ["O", 0.646, 0.8466, 0.1406], ["O", 0.3545, 0.4819, 0.0198], ["O", 0.3679, 0.3401, 0.4427], ["Si", 0.8688, 0.8811, 0.5717], ["O", 0.8424, 0.7477, 0.5861], ["Si", 0.3551, 0.9486, 0.1783], ["O", 0.3382, 0.0594, 0.0982], ["Si", 0.0775, 0.93, 0.892], ["O", 0.4948, 0.5133, 0.4953], ["Si", 0.304, 0.033, 0.9637], ["Si", 0.5588, 0.6143, 0.4282], ["O", 0.9798, 0.2047, 0.4776], ["O", 0.2652, 0.9686, 0.2768], ["O", 0.8642, 0.9047, 0.4348], ["O", 0.7806, 0.9551, 0.6337], ["Si", 0.056, 0.5398, 0.1259], ["Si", 0.3354, 0.2321, 0.8131], ["O", 0.4562, 0.6901, 0.3814], ["O", 0.9784, 0.0249, 0.8839], ["O", 0.1257, 0.8922, 0.7724], ["O", 0.9252, 0.5237, 0.7263], ["O", 0.8113, 0.3293, 0.3996], ["Si", 0.9666, 0.3593, 0.9737], ["Si", 0.7198, 0.2646, 0.8212], ["O", 0.3408, 0.159, 0.701], ["O", 0.5586, 0.2309, 0.4716], ["O", 0.4729, 0.9319, 0.2371], ["Si", 0.2729, 0.4616, 0.7443], ["O", 0.4599, 0.6688, 0.9488], ["O", 0.8439, 0.7999, 0.0674], ["Si", 0.7354, 0.7431, 0.1286], ["Si", 0.1257, 0.9006, 0.6363], ["Si", 0.7895, 0.9874, 0.3584], ["O", 0.9886, 0.2236, 0.9882], ["O", 0.3627, 0.5776, 0.2197], ["O", 0.8558, 0.996, 0.2442], ["O", 0.994, 0.9135, 0.6079], ["O", 0.4784, 0.2727, 0.0708], ["O", 0.7422, 0.5464, 0.6229], ["Mg", 0.425, 0.8139, 0.9768], ["Si", 0.7671, 0.6481, 0.5387], ["O", 0.4555, 0.2835, 0.8454], ["Si", 0.4352, 0.5434, 0.9293], ["Si", 0.6056, 0.9484, 0.22], ["O", 0.6339, 0.5598, 0.3306], ["O", 0.9407, 0.2796, 0.2294], ["O", 0.2418, 0.7331, 0.3226], ["Si", 0.0315, 0.4442, 0.737], ["O", 0.396, 0.9541, 0.9132], ["O", 0.7197, 0.2758, 0.2101], ["O", 0.8316, 0.1813, 0.8307], ["O", 0.357, 0.1239, 0.4902], ["O", 0.0646, 0.0395, 0.1775], ["O", 0.2899, 0.1581, 0.9147], ["O", 0.1796, 0.9796, 0.9638], ["O", 0.1969, 0.1835, 0.2749], ["Si", 0.3702, 0.4607, 0.497], ["Mg", 0.6416, 0.2764, 0.5989], ["Mg", 0.2117, 0.8721, 0.4166], ["Si", 0.4308, 0.22, 0.4273], ["O", 0.9775, 0.6264, 0.0592], ["O", 0.6525, 0.2709, 0.9413], ["O", 0.8167, 0.4764, 0.2399], ["O", 0.0224, 0.379, 0.8526], ["O", 0.1035, 0.3763, 0.4233], ["O", 0.4492, 0.1947, 0.2978], ["O", 0.2885, 0.5477, 0.4239], ["Mg", 0.9269, 0.1244, 0.1648], ["Mg", 0.1197, 0.5311, 0.3996], ["O", 0.6637, 0.9401, 0.3436], ["O", 0.3673, 0.5272, 0.8121], ["Mg", 0.9901, 0.9135, 0.2704], ["Si", 0.3396, 0.6433, 0.3347], ["Si", 0.7906, 0.5139, 0.7456], ["Si", 0.1529, 0.0573, 0.277], ["O", 0.6441, 0.193, 0.7375], ["Si", 0.9076, 0.1283, 0.9343], ["O", 0.1806, 0.8078, 0.5594], ["O", 0.5452, 0.4571, 0.9408]]}, "structure_after_r2scan": {"lattice_angstrom": [[11.857, -0.033, -0.137], [-0.033, 11.621, -0.001], [-0.137, -0.001, 12.269]], "sites_fractional": [["O", 0.2116, 0.9927, 0.5928], ["Mg", 0.3551, 0.2358, 0.1764], ["O", 0.0487, 0.4131, 0.0634], ["O", 0.1841, 0.5897, 0.103], ["Si", 0.967, 0.7607, 0.0569], ["O", 0.7811, 0.7141, 0.2458], ["Mg", 0.7251, 0.5209, 0.9682], ["O", 0.774, 0.1141, 0.4022], ["O", 0.3279, 0.8374, 0.1162], ["Mg", 0.764, 0.0928, 0.6812], ["O", 0.325, 0.4699, 0.6214], ["O", 0.1812, 0.2157, 0.5652], ["O", 0.7376, 0.3785, 0.7528], ["O", 0.6248, 0.0752, 0.1858], ["O", 0.6844, 0.631, 0.0713], ["O", 0.0308, 0.3571, 0.6336], ["O", 0.0893, 0.9824, 0.3775], ["O", 0.0423, 0.7954, 0.1646], ["Si", 0.8265, 0.3449, 0.2628], ["Si", 0.0759, 0.2927, 0.5258], ["O", 0.1493, 0.52, 0.738], ["O", 0.818, 0.0951, 0.0313], ["O", 0.6476, 0.6954, 0.5031], ["O", 0.7381, 0.5916, 0.8296], ["O", 0.255, 0.3347, 0.7807], ["Mg", 0.68, 0.18, 0.0799], ["Si", 0.5224, 0.3177, 0.9558], ["O", 0.8415, 0.3968, 0.9682], ["Mg", 0.621, 0.1944, 0.3101], ["Mg", 0.109, 0.3325, 0.2692], ["O", 0.8317, 0.6019, 0.4233], ["Si", 0.2727, 0.118, 0.5903], ["O", 0.7942, 0.2238, 0.5851], ["Mg", 0.1997, 0.7522, 0.1642], ["Si", 0.7658, 0.5902, 0.305], ["O", 0.0283, 0.807, 0.9484], ["O", 0.0598, 0.5172, 0.2542], ["Si", 0.2936, 0.5029, 0.1351], ["O", 0.2598, 0.3821, 0.1862], ["Si", 0.8443, 0.2188, 0.4669], ["O", 0.6303, 0.8454, 0.13], ["O", 0.3601, 0.4884, 0.0251], ["O", 0.3646, 0.3397, 0.4525], ["Si", 0.8689, 0.8816, 0.568], ["O", 0.8555, 0.7428, 0.5885], ["Si", 0.3497, 0.9529, 0.1866], ["O", 0.3275, 0.0664, 0.107], ["Si", 0.079, 0.9204, 0.8881], ["O", 0.4989, 0.5173, 0.4959], ["Si", 0.3061, 0.0329, 0.9725], ["Si", 0.5603, 0.6215, 0.4289], ["O", 0.9795, 0.2048, 0.4753], ["O", 0.263, 0.9699, 0.2844], ["O", 0.8666, 0.8986, 0.4333], ["O", 0.77, 0.9501, 0.6197], ["Si", 0.0548, 0.5355, 0.1245], ["Si", 0.3319, 0.2253, 0.8118], ["O", 0.4554, 0.7008, 0.3848], ["O", 0.9766, 0.0155, 0.8834], ["O", 0.1256, 0.8869, 0.7689], ["O", 0.9251, 0.521, 0.7332], ["O", 0.8091, 0.332, 0.3962], ["Si", 0.9688, 0.356, 0.967], ["Si", 0.7151, 0.2586, 0.8181], ["O", 0.3369, 0.1433, 0.7061], ["O", 0.5649, 0.2399, 0.4743], ["O", 0.4701, 0.9352, 0.2441], ["Si", 0.2753, 0.4665, 0.7432], ["O", 0.4689, 0.6773, 0.9516], ["O", 0.8386, 0.8052, 0.0616], ["Si", 0.731, 0.7448, 0.122], ["Si", 0.1202, 0.8916, 0.6352], ["Si", 0.7905, 0.9824, 0.3564], ["O", 0.9848, 0.2164, 0.988], ["O", 0.362, 0.5864, 0.2225], ["O", 0.8544, 0.997, 0.2446], ["O", 0.9901, 0.9295, 0.6114], ["O", 0.4878, 0.2668, 0.0694], ["O", 0.7491, 0.5375, 0.6129], ["Mg", 0.4567, 0.8229, 0.0074], ["Si", 0.7738, 0.6468, 0.5353], ["O", 0.4533, 0.2786, 0.847], ["Si", 0.4383, 0.5492, 0.933], ["Si", 0.6026, 0.9461, 0.2206], ["O", 0.6319, 0.5668, 0.3305], ["O", 0.9434, 0.2829, 0.2316], ["O", 0.2328, 0.7349, 0.3264], ["Si", 0.0344, 0.4412, 0.7389], ["O", 0.4136, 0.9637, 0.9386], ["O", 0.721, 0.2783, 0.2065], ["O", 0.8273, 0.1726, 0.8284], ["O", 0.3668, 0.1194, 0.4958], ["O", 0.066, 0.0422, 0.1795], ["O", 0.2839, 0.1572, 0.915], ["O", 0.1847, 0.9668, 0.9609], ["O", 0.1953, 0.1893, 0.2909], ["Si", 0.3713, 0.4658, 0.5015], ["Mg", 0.6479, 0.2932, 0.6023], ["Mg", 0.2054, 0.8743, 0.429], ["Si", 0.4351, 0.2215, 0.432], ["O", 0.9671, 0.6198, 0.0614], ["O", 0.6525, 0.2649, 0.9361], ["O", 0.8181, 0.4832, 0.2396], ["O", 0.0306, 0.371, 0.8513], ["O", 0.1049, 0.3857, 0.4332], ["O", 0.4505, 0.199, 0.3039], ["O", 0.2899, 0.5511, 0.4243], ["Mg", 0.9259, 0.1274, 0.1601], ["Mg", 0.1165, 0.5457, 0.3999], ["O", 0.6667, 0.9249, 0.3374], ["O", 0.3674, 0.5302, 0.819], ["Mg", 0.9894, 0.911, 0.2646], ["Si", 0.338, 0.6488, 0.3371], ["Si", 0.7887, 0.514, 0.7403], ["Si", 0.15, 0.0606, 0.2834], ["O", 0.6385, 0.1894, 0.7306], ["Si", 0.9019, 0.1187, 0.9333], ["O", 0.1554, 0.7886, 0.557], ["O", 0.5475, 0.4572, 0.9405]]}, "run_times": ["r²SCAN and HSE06 on the channel's crystal in our DFT code (8 atoms): 8 s on 16 vCPUs (Intel Xeon).", "melt, quench and vibrations of the glass with PET-MAD, 6 runs (119 atoms): 2,478 to 2,575 s each on 4 vCPUs (AMD EPYC).", "r²SCAN relaxation of the glass in our DFT code, 6 runs (119 atoms): 84 to 289 s each on 16 vCPUs (AMD EPYC).", "levels of the glass in our DFT code, once with HSE06 and twice with dielectric-dependent PBE0, 6 runs (119 atoms): 257 to 471 s each on 16 vCPUs (AMD EPYC, Intel Xeon).", "melt and quench of the insulator on the channel with PET-MAD, 10 runs (288 atoms): 910 to 1,775 s each on 16 vCPUs (AMD EPYC, Intel Xeon).", "r²SCAN relaxation of the stack in our DFT code, 10 runs (384 atoms): 166 to 439 s each on 16 vCPUs (AMD EPYC, Intel Xeon)."]}